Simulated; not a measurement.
{"formula": "Ga3BN4", "space_group": "Cm", "property": "band gap", "method": {"name": "HSE06, without phonons or spin–orbit coupling, but for the values that name the coupling", "program": "dft", "known_error": "In our tests on 150 semiconductors to which it gave 1 to 4 eV, HSE06 missed the measured gap by 0.3 eV on average, and was up to about 1 eV too narrow in ionic ones."}, "caution": "The crystal's structure or ground state is in some doubt; see the notes after the results.", "structure": {"cell": {"a": 11.122, "b": 3.045, "c": 5.264, "beta": 117}, "sites": [["Ga", "2a", 0, 0, 0], ["Ga", "2a", 0.2404, 0, 0.5795], ["Ga", "2a", 0.4822, 0, 0.4809], ["B", "2a", 0.7351, 0, 0.0501], ["N", "2a", 0.0517, 0, 0.3894], ["N", "2a", 0.2871, 0, 0.256], ["N", "2a", 0.5748, 0, 0.8993], ["N", "2a", 0.8011, 0, 0.8373]], "relaxed_in": "r²SCAN", "starting_structure": "an ordered model of a disordered alloy, made by putting other elements into a structure from the Materials Project or the Crystallography Open Database and relaxing it with the learned potential PET-OMat"}, "values": {"band_gap_eV": 3.64, "gap_type": "direct", "valence_top_at": "Γ", "conduction_bottom_at": "Γ", "least_direct_gap_eV": 3.64, "band_gap_with_spin_orbit_eV": 3.64}, "ground_state": {"method": "r²SCAN", "program": "dft", "energy_above_hull_meV_per_atom": 271, "band_gap_eV": 2.77, "magnetic_order": "none"}, "notes_on_the_results": {"notes": ["Spin–orbit coupling doesn't change the gap in r²SCAN on this structure, and so is taken not to change HSE06's.", "The remaining notes are on the crystal's structure and ground state.", "Another structure of this formula, one from the Materials Project in space group P-43m, lies 45 meV per atom below the crystal."]}, "run_times": {"this_property": ["HSE06 single point with band energies (8 atoms, 135 k-points, bands at 1 k-point): 14 s on 16 vCPUs (AMD EPYC).", "r²SCAN+SOC single point with band energies (8 atoms, 135 k-points, with a search for the band edges over many further k-points): 13 s on 16 vCPUs (AMD EPYC).", "Together these used 7.2 vCPU-minutes.", "Of these, the runs added for a study of the band edges with spin–orbit coupling (methods run: r²SCAN+SOC) used 3.5 vCPU-minutes.", "A calculation may also rest on runs that weren't added for it."]}}